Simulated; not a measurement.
{"formula": "Y2Cr2O7", "space_group": "I4_1/a", "property": "relaxed structure and formation energy", "method": {"name": "r²SCAN+U (U = 1 eV on Cr)", "program": "dft", "known_error": "On oxides and halides with a U in our tests, it missed measured formation enthalpies by 0.03 eV per atom and volumes by 1% on average. Its competing phases and elements may have used any of our builds. Put on one zero, their energies agreed within 0.13 meV per atom in nine of ten, but about one magnetic run in fifty ended in another state."}, "notes": ["A learned potential took the relaxation's first steps, and DFT finished it. No distortion of lower symmetry was looked for, except any that an order of spins or orbitals brings, so the crystal may be unstable against one.", "The hull is built from a list of measured and predicted phases of these elements, in the same method. Most of those were relaxed by a learned potential and then loosely by DFT, which in a few left the potential's cell as it was.", "The energies of the metals with a U, and of O₂, F₂ and Cl₂, each have a shift that is fitted to measured formation enthalpies.", "A label such as O1 counts that element's sites, in the structure's order.", "The formation energy is relative to hcp Y (ferromagnetic in r²SCAN, unlike the real metal; the moments lower that metal by about 40 meV per Y atom), Cr's fitted energy and O₂'s fitted energy.", "r²SCAN+U can choose the wrong magnetic order, or give one to a crystal that really has none."], "caution": "Some of these results are doubtful; see the notes after them.", "structure": {"origin_choice": 2, "cell": {"a": 7.036, "c": 9.936}, "sites": [["Y", "8c", 0, 0, 0], ["Cr", "8d", 0, 0, 0.5], ["O", "4a", 0, 0.25, 0.125], ["O", "8e", 0, 0.25, 0.422], ["O", "16f", 0.2021, 0.0471, 0.6306]], "relaxed_in": "r²SCAN+U (U = 1 eV on Cr)", "before_relaxation": {"source": "a calculated one from the Alexandria database", "space_group": "I4_1/a", "origin_choice": 2, "cell": {"a": 7.13, "c": 10.068}, "sites": [["Y", "8c", 0, 0, 0], ["Cr", "8d", 0, 0, 0.5], ["O", "4a", 0, 0.25, 0.125], ["O", "8e", 0, 0.25, 0.4203], ["O", "16f", 0.2032, 0.0456, 0.6308]]}}, "values": {"formation_energy_eV_per_atom": -2.951, "energy_above_hull_meV_per_atom": 38, "band_gap_eV": 0.44, "gap_is_direct": false, "least_direct_gap_eV": 0.62, "density_g_per_cm3": 5.32, "volume_Å3_per_atom": 11.18, "magnetic_order": "ferromagnetic", "kind_of_order_is_decided_in_this_method": true, "net_moment_μB_per_formula_unit": 4.0, "dimensions_of_bonding": 3, "is_polar": false, "nearest_neighbours_Å": {"Cr–O": 1.89, "Y–O": 2.15}, "neighbours": {"Y": "8 O (2 at 2.15 and 6 at 2.43 to 2.49 Å, the nearest two 180° apart)", "Cr": "6 O (2 at 1.89, 2 at 1.92 and 2 at 1.95 Å) [CrO₆ octahedron, angles 84 to 96°]", "O1": "4 Y at 2.15 Å", "O2": "2 Cr at 1.92 Å (132° apart) and 2 Y at 2.45 Å", "O3": "2 Cr at 1.89 and 1.95 Å (133° apart) and 2 Y at 2.43 and 2.49 Å"}, "shortest_distances_of_other_pairs_Å": {"Y–Y": 3.52, "Y–Cr": 3.52, "Cr–Cr": 3.52}, "lowest_mixture_of_other_formulas": [{"formula": "YCrO4", "space_group": "I4_1/amd", "share_of_atoms": 0.545, "formation_energy_eV_per_atom": -2.792, "structure_is_from": "the Materials Project"}, {"formula": "YCrO3", "space_group": "Pnma", "share_of_atoms": 0.455, "formation_energy_eV_per_atom": -3.226, "structure_is_from": "the Materials Project"}], "energy_above_that_mixture_meV_per_atom": 38}, "notes_on_the_results": {"notes": ["Through its 8 O, Y shares edges with 6 Y and 6 Cr. Through its 6 O, Cr shares edges with 6 Y, and corners with 6 Cr (Cr–O–Cr 132 to 133°).", "Learned potentials relaxed some other structures of this formula and put them higher, and DFT didn't calculate them, so one may still be lower.", "Occupations of the d shells' natural orbitals, out of 1 for each spin, with U = 1 eV on Cr: Cr, majority 0.97, 0.95, 0.44, 0.39, 0.37 and minority 0.33, 0.31, 0.18, 0.13, 0.11.", "The electrons with a U may settle in several states, and this is the lowest that a search found in this cell.", "The band gap is indirect, from a point near k = (0.7, 0.26, 0) to Γ. Both edges of the gap belong to the majority spin. The least direct gap within one spin lies at a point near k = (0.18, 0.63, 0). Here k is in the reciprocal axes of the conventional cell.", "In our tests on oxides of tetravalent or pentavalent Cr, so narrow a gap in r²SCAN with a U was typically a quarter of HSE06's. So it may be several times too narrow, though the only one that we could set against measurement was too wide."]}, "run_times": {"relaxation_and_ground_state": ["The learned potential PET-OMat, first guess at the structure, which DFT may not use (22 atoms): 9 s on 4 vCPUs (AMD EPYC).", "r²SCAN+U single point, 12 runs (22 atoms): from 9 s (3×3×3 k-mesh, spin-polarised, light settings) to 45 s (4×4×4 k-mesh, spin-polarised) on 4 vCPUs (AMD EPYC), summing to 4.4 min.", "r²SCAN+U single point, 14 runs (spin-polarised): from 7 s (22 atoms, 4×4×4 k-mesh, light settings) to 43 s (44 atoms, 32 k-points, light settings) on 16 vCPUs (AMD EPYC), summing to 5.2 min.", "r²SCAN+U search for the lowest filling of the orbitals, 2 runs (22 atoms, 2×2×2 k-mesh, spin-polarised, light settings): 14 to 86 s each on 4 vCPUs (AMD EPYC).", "r²SCAN+U relaxation, 7 runs (spin-polarised): from 14 s (22 atoms, 4×4×4 k-mesh, 7 steps) to 4.5 min (44 atoms, 32 k-points, 13 steps) on 16 vCPUs (AMD EPYC), summing to 11 min.", "r²SCAN+U single point with band energies, 3 runs (22 atoms, 6×6×6 k-mesh, spin-polarised): from 16 s (bands at 79 k-points) to 44 s (bands at 23 k-points) on 16 vCPUs (AMD EPYC), summing to 78 s.", "Together these used 5.1 vCPU-hours."]}}